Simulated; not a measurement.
{"formula": "In4Sn3O12", "space_group": "P1", "property": "effective masses", "method": {"name": "r²SCAN without spin–orbit coupling or phonons, as the bare bands' conductivity masses, averaged over each edge's carriers at 300 K", "program": "The DFT code and BoltzTraP2 26.3.1", "known_error": "We have no test on bands as narrow as its holes', whose masses depend strongly on the functional, and whose real carriers often hop as small polarons, while in our tests the electrons' masses of 12 semiconductors were 8% off HSE06's."}, "notes": ["A carrier's mass is the harmonic mean over directions.", "The distance to the next band is the least at one k-point, among the states within 0.1 eV of the edge.", "Coordinates of k are in the reciprocal axes of the conventional cell.", "The remaining notes are on the crystal's structure and ground state.", "The gap of an oxide of Zn, Cd, In or tetravalent Sn in r²SCAN is often half the real one."], "structure": {"cell": {"a": 6.184, "b": 6.242, "c": 6.273, "alpha": 99.47, "beta": 99.46, "gamma": 99.46}, "sites": [["In", "1a", 0, 0, 0], ["In", "1a", 0.0924, 0.5525, 0.2547], ["In", "1a", 0.5343, 0.2897, 0.18], ["In", "1a", 0.7058, 0.8153, 0.4666], ["Sn", "1a", 0.2558, 0.0831, 0.5444], ["Sn", "1a", 0.3968, 0.6902, 0.8627], ["Sn", "1a", 0.7922, 0.3746, 0.7243], ["O", "1a", 0.0781, 0.5859, 0.9063], ["O", "1a", 0.2159, 0.2647, 0.294], ["O", "1a", 0.3022, 0.7595, 0.5544], ["O", "1a", 0.3403, 0.0032, 0.9568], ["O", "1a", 0.4521, 0.373, 0.7511], ["O", "1a", 0.478, 0.6252, 0.1739], ["O", "1a", 0.574, 0.105, 0.4609], ["O", "1a", 0.7147, 0.7684, 0.8058], ["O", "1a", 0.8106, 0.2736, 0.0248], ["O", "1a", 0.8144, 0.4975, 0.4479], ["O", "1a", 0.9856, 0.1179, 0.6822], ["O", "1a", 0.9841, 0.8667, 0.2874]], "relaxed_in": "r²SCAN", "starting_structure": "a calculated one from the Materials Project"}, "values": {"electron_mass_mₑ": 0.2, "electron_masses_by_direction_mₑ": {"at 6° from [10−1]": 0.21, "across that direction": 0.2}, "electron_density_of_states_mass_mₑ": 0.2, "effective_density_of_conduction_states_at_300_K_per_cm3": 2.2e+18, "conduction_bottom_at": "Γ", "distance_to_the_next_conduction_band_eV": 4.06, "hole_mass_mₑ": 7.9, "hole_masses_by_direction_mₑ": {"at 24° from the normal to the bc plane": 5.1, "at 24° from [1−10]": 8.4, "at 21° from [11−1]": 15}, "hole_density_of_states_mass_mₑ": 9.9, "effective_density_of_valence_states_at_300_K_per_cm3": 7.8e+20, "valence_top_at": "zone-boundary point k = (0.5, 0, −0.5)", "distance_to_the_next_valence_band_eV": 0.02}, "ground_state": {"method": "r²SCAN", "program": "dft", "energy_above_hull_meV_per_atom": 40, "magnetic_order": "none"}, "run_times": {"this_property": ["r²SCAN single point with band energies, 5 runs (19 atoms, 48 k-points): from 20 s (bands at 124 k-points) to 38 s (bands at 320 k-points) on 16 vCPUs (AMD EPYC), summing to 2.1 min.", "BoltzTraP2, band interpolation and Boltzmann transport (19 atoms, 8 bands, 517 irreducible k-points): 11 s on 4 vCPUs (AMD EPYC).", "Together these used 35 vCPU-minutes."]}}